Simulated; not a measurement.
{"material": "amorphous SiO₂/largely crystalline HfO₂ with an oxide layer of 50% Ga and 50% Sr", "family": "dipole layers between amorphous silica and largely crystalline hafnia", "design": {"dopant": "Sr", "codopant": "Ga", "share": 50}, "added_cations_1e14_per_cm2": {"Ga": 3.63, "Sr": 3.63}, "method": "Learned potentials made this structure. NEP89 quenched the two films, and PET-MAD relaxed them, and then, with every mass set to 25 u, melted the middle of the stack at 5000 K, held it at 3200 K for 4.5 ps, cooled it to 1400 K in 9 ps and then to 100 K, and relaxed it. r²SCAN at 500 eV (PAW, Γ point, dipole correction) then relaxed it for up to 12 steps, towards 0.12 eV/Å. Atoms tagged 0 stayed where the potentials put them, and those tagged 2 moved as one body. The undoped stacks' and crystalline oxides' values were calculated beforehand in the DFT code, with the same PAW files. A threshold shift is the vacuum step of a blank, which is the same stack with a layer of HfO₂, less this stack's.", "check_against_measurements": "This method missed its check: for six elements, differences between mean shifts were 0.32 V off, where 0.25 was allowed and predicting no change gives 0.44. That supports a large change's direction, and not its size. The other quantities are unchecked. No measured shift was compared for Ga. Measured with Sr alone, in other stacks: the most negative of five caps of unknown dose (Kirsch et al., Applied Physics Letters, 2008), whose shifts were 0.25 to 0.6 V in size (Sivasubramani et al., VLSI Symposium 2007).", "limits": "There is no silicon channel, gate metal or fixed charge, and the layer was put at the interface by hand. The potentials have no explicit long-range electrostatics. PET-MAD's energies favour large dipoles more than r²SCAN's do, so it probably exaggerates differences between layers. The slab's free faces can set its gap. The melt's height is fixed by an assumed volume for each oxide, which the added thickness mostly repeats.", "note": "This is one small glass. Its step scatters from glass to glass by 0.6 to 1.2 V, depending on the layer, so only the mean of many is a prediction. A state's shares are as the DFT code divides it among the atoms, and another division would give other shares.", "zero_of_the_shifts": "The blank only adds HfO₂ to HfO₂, which should shift nothing, yet its vacuum step lies 0.26 ± 0.05 V from that of the stack with no layer, for an unknown cause. So the zero of these shifts is unsure by about that much, and those from the blank were mostly more negative than the measured ones.", "threshold_shift_of_all_cells_V": {"mean": -0.615, "standard_error": 0.08, "cells": 128, "mean_from_the_stack_with_no_layer": -0.35}, "r2SCAN": {"vacuum_step_hafnia_less_silica_eV": -0.549, "slab_gap_eV": 4.05, "highest_filled_state_shares": {"O": 0.95, "Si": 0.0, "Hf": 0.04, "Ga": 0.0, "Sr": 0.0}, "lowest_empty_state_shares": {"O": 0.52, "Si": 0.03, "Hf": 0.34, "Ga": 0.09, "Sr": 0.03}, "threshold_shift_V": -1.45, "largest_force_left_eV_per_angstrom": 0.038, "dopants": {"Ga": {"effective_coordination_number": 4.34, "oxygen_bond_angstrom": 1.901, "share_of_its_oxygens_on_Si": 0.2, "share_of_its_oxygens_on_Hf": 0.87}, "Sr": {"effective_coordination_number": 5.04, "oxygen_bond_angstrom": 2.492, "share_of_its_oxygens_on_Si": 0.4, "share_of_its_oxygens_on_Hf": 0.65}}, "Si_O_Si_bridges": 43, "oxygens_on_one_Si": 10, "O_O_bonds": 0}, "HSE06_on_that_structure": {"vacuum_step_hafnia_less_silica_eV": -0.633, "slab_gap_eV": 5.126}, "structure_from_the_learned_potentials": {"cell_angstrom": [10.5, 10.5, 29.0], "elements": "O O O O Si O O Si O O O Si O O Si O O Si O O O O O O O O O O Si O Si O Si O O Si O Si O O O O Si O Si O O Si O O Si Si Si O O Si O O O O O Si Si O Si Si O Si Si Si O O O O O O O O O O O Hf Hf O Hf Hf O O O O O O O O O O O O O Hf O Hf O Hf O O O Hf O O O O Hf O O O O O Hf O Hf O Hf Hf Hf Hf Hf Hf Hf Hf O O O Hf Hf O O Hf O O O Hf O Hf O O Ga O Ga O O Ga O O O Ga Sr O Sr Sr O Sr", "tags": "101111010100111100110011010010011000100010010101010101110000000101001001112111112221212111222121222222121211122211112212112111112122122222221112111111111111111111", "positions_angstrom": [[1.204, 2.095, 9.821], [8.316, 8.392, 5.538], [8.113, 2.316, 11.869], [2.162, 5.909, 11.449], [1.637, 2.28, 11.366], [8.95, 4.64, 12.74], [6.318, 6.711, 5.359], [4.272, 3.556, 10.376], [1.421, 1.264, 5.613], [4.194, 7.127, 13.778], [6.534, 1.057, 6.038], [5.37, 5.598, 6.051], [3.944, 10.398, 10.43], [4.281, 4.934, 9.584], [9.661, 7.592, 10.618], [0.336, 2.88, 12.146], [9.181, 1.003, 5.679], [1.27, 0.757, 8.91], [0.66, 7.588, 10.055], [6.221, 8.624, 12.549], [0.269, 9.429, 5.814], [5.67, 9.144, 5.846], [9.614, 7.87, 12.205], [3.203, 7.306, 9.363], [2.613, 5.385, 7.654], [1.53, 7.433, 14.373], [7.86, 4.992, 8.215], [8.038, 2.604, 7.396], [5.807, 2.618, 14.74], [3.978, 0.631, 5.814], [2.709, 4.539, 6.27], [5.609, 3.512, 11.343], [2.51, 10.05, 11.07], [3.137, 3.019, 6.567], [5.168, 0.045, 8.111], [8.206, 8.943, 8.438], [1.372, 10.017, 9.884], [0.126, 0.5, 6.196], [1.202, 4.577, 5.677], [2.591, 0.856, 7.983], [6.236, 1.014, 10.642], [9.595, 8.329, 7.859], [6.825, 8.054, 6.12], [6.7, 3.978, 14.739], [2.78, 1.459, 6.482], [4.425, 2.304, 9.354], [8.992, 4.563, 5.876], [6.473, 2.206, 11.777], [10.44, 6.802, 5.885], [5.993, 1.81, 13.297], [10.389, 5.257, 6.358], [2.143, 7.256, 10.663], [3.793, 6.082, 8.494], [9.01, 6.229, 10.076], [9.394, 3.742, 10.129], [5.669, 7.846, 13.781], [3.939, 5.173, 5.382], [8.042, 10.459, 7.872], [7.034, 8.044, 7.749], [0.086, 0.824, 7.809], [4.993, 6.322, 7.451], [9.786, 8.22, 6.244], [7.77, 4.099, 6.866], [8.569, 8.805, 10.038], [9.235, 4.966, 9.085], [4.956, 0.779, 9.564], [6.305, 4.276, 6.207], [5.329, 0.082, 6.488], [9.333, 3.454, 11.729], [7.97, 1.132, 6.761], [10.423, 5.112, 7.993], [4.416, 6.585, 16.683], [4.516, 0.132, 20.01], [9.909, 3.567, 19.947], [5.74, 7.023, 23.587], [9.806, 6.904, 19.932], [4.598, 3.515, 20.053], [4.206, 1.76, 17.796], [1.572, 4.594, 15.627], [9.725, 8.547, 17.881], [8.502, 1.771, 21.824], [1.782, 8.768, 23.213], [4.369, 0.02, 22.114], [7.222, 3.309, 19.027], [9.616, 3.521, 22.114], [5.761, 5.109, 19.441], [5.78, 5.266, 21.631], [9.204, 3.84, 15.692], [6.778, 6.72, 14.406], [7.228, 6.435, 19.356], [8.182, 7.017, 23.639], [2.93, 0.019, 23.638], [3.253, 5.27, 21.826], [3.927, 8.964, 17.67], [0.489, 7.021, 23.585], [1.998, 4.288, 18.294], [5.74, 3.519, 23.589], [0.532, 8.767, 21.628], [2.93, 3.519, 23.641], [1.782, 5.269, 23.213], [8.181, 0.018, 23.637], [7.034, 8.768, 23.214], [2.725, 10.022, 15.54], [1.782, 1.767, 23.213], [10.218, 5.408, 17.724], [0.53, 5.27, 21.627], [1.782, 7.14, 19.444], [0.396, 8.854, 19.448], [4.5, 6.69, 19.653], [3.253, 1.77, 21.825], [8.504, 8.768, 21.824], [8.502, 5.27, 21.823], [8.831, 1.834, 19.469], [7.144, 0.724, 18.984], [2.012, 7.329, 16.866], [2.507, 8.566, 11.644], [8.181, 3.52, 23.641], [5.78, 1.761, 21.631], [0.368, 3.502, 16.923], [0.53, 1.76, 21.629], [2.884, 0.213, 17.358], [5.348, 4.19, 17.568], [7.033, 1.767, 23.215], [8.659, 6.833, 18.068], [7.445, 3.482, 16.943], [0.744, 5.365, 19.55], [8.289, 5.274, 14.518], [3.505, 3.488, 16.986], [4.367, 3.52, 22.117], [5.456, 1.735, 19.47], [2.93, 7.019, 23.639], [5.781, 8.767, 21.631], [7.549, 5.558, 16.706], [9.619, 0.02, 22.112], [7.033, 5.269, 23.215], [3.253, 8.769, 21.824], [0.49, 3.521, 23.583], [4.368, 7.021, 22.114], [5.74, 0.02, 23.587], [0.489, 0.019, 23.585], [9.241, 2.184, 17.544], [3.345, 8.159, 15.467], [9.659, 0.038, 19.988], [9.618, 7.02, 22.112], [9.379, 9.575, 14.384], [7.261, 8.125, 17.222], [6.158, 7.03, 16.256], [2.053, 0.826, 12.0], [10.326, 8.118, 13.958], [9.69, 6.649, 15.115], [1.83, 2.124, 16.794], [3.303, 7.274, 18.289], [4.27, 3.051, 15.095], [2.981, 3.245, 11.395], [6.594, 1.861, 15.98], [0.886, 6.326, 15.863], [2.877, 5.127, 13.439], [5.437, 8.684, 15.204], [6.005, 8.841, 19.243], [8.081, 9.901, 12.328], [1.556, 10.158, 18.631], [8.366, 10.167, 16.453]]}, "structure_after_r2SCAN": {"cell_angstrom": [10.5, 10.5, 29.0], "elements": "O O O O Si O O Si O O O Si O O Si O O Si O O O O O O O O O O Si O Si O Si O O Si O Si O O O O Si O Si O O Si O O Si Si Si O O Si O O O O O Si Si O Si Si O Si Si Si O O O O O O O O O O O Hf Hf O Hf Hf O O O O O O O O O O O O O Hf O Hf O Hf O O O Hf O O O O Hf O O O O O Hf O Hf O Hf Hf Hf Hf Hf Hf Hf Hf O O O Hf Hf O O Hf O O O Hf O Hf O O Ga O Ga O O Ga O O O Ga Sr O Sr Sr O Sr", "tags": "101111010100111100110011010010011000100010010101010101110000000101001001112111112221212111222121222222121211122211112212112111112122122222221112111111111111111111", "positions_angstrom": [[1.239, 2.097, 9.809], [8.316, 8.392, 5.538], [8.168, 2.252, 11.787], [2.091, 5.863, 11.338], [1.681, 2.264, 11.35], [8.975, 4.619, 12.599], [6.318, 6.711, 5.359], [4.314, 3.541, 10.338], [1.421, 1.264, 5.613], [4.167, 7.012, 13.523], [6.534, 1.057, 6.038], [5.37, 5.598, 6.051], [3.943, 10.395, 10.42], [4.299, 4.93, 9.57], [9.658, 7.586, 10.584], [0.37, 2.86, 12.11], [9.181, 1.003, 5.679], [1.27, 0.757, 8.91], [0.647, 7.61, 9.995], [6.214, 8.505, 12.325], [0.269, 9.429, 5.814], [5.67, 9.144, 5.846], [9.609, 7.842, 12.16], [3.206, 7.315, 9.344], [2.613, 5.385, 7.654], [1.503, 7.278, 14.203], [7.86, 4.992, 8.215], [8.038, 2.604, 7.396], [5.802, 2.488, 14.543], [3.978, 0.631, 5.814], [2.709, 4.539, 6.27], [5.68, 3.479, 11.262], [2.512, 10.033, 11.061], [3.137, 3.019, 6.567], [5.168, 0.045, 8.111], [8.206, 8.943, 8.438], [1.36, 10.022, 9.887], [0.126, 0.5, 6.196], [1.202, 4.577, 5.677], [2.591, 0.856, 7.983], [6.285, 0.98, 10.527], [9.595, 8.329, 7.859], [6.825, 8.054, 6.12], [6.714, 3.829, 14.501], [2.78, 1.459, 6.482], [4.428, 2.293, 9.313], [8.992, 4.563, 5.876], [6.531, 2.154, 11.663], [10.44, 6.802, 5.885], [6.003, 1.65, 13.124], [10.389, 5.257, 6.358], [2.118, 7.244, 10.617], [3.793, 6.082, 8.494], [9.007, 6.216, 10.072], [9.423, 3.697, 10.059], [5.64, 7.718, 13.543], [3.939, 5.173, 5.382], [8.042, 10.459, 7.872], [7.034, 8.044, 7.749], [0.086, 0.824, 7.809], [4.993, 6.322, 7.451], [9.786, 8.22, 6.244], [7.77, 4.099, 6.866], [8.564, 8.798, 10.025], [9.235, 4.966, 9.085], [4.954, 0.769, 9.544], [6.305, 4.276, 6.207], [5.329, 0.082, 6.488], [9.374, 3.403, 11.652], [7.97, 1.132, 6.761], [10.423, 5.112, 7.993], [4.395, 6.416, 16.431], [4.526, -0.032, 19.715], [9.94, 3.408, 19.631], [5.747, 6.849, 23.297], [9.809, 6.735, 19.643], [4.603, 3.345, 19.762], [4.226, 1.595, 17.521], [1.553, 4.438, 15.406], [9.738, 8.384, 17.614], [8.509, 1.598, 21.535], [1.789, 8.595, 22.923], [4.376, -0.154, 21.824], [7.251, 3.15, 18.793], [9.623, 3.348, 21.824], [5.783, 4.95, 19.182], [5.787, 5.093, 21.341], [9.203, 3.715, 15.48], [6.743, 6.59, 14.174], [7.239, 6.278, 19.074], [8.188, 6.844, 23.349], [2.937, -0.154, 23.348], [3.26, 5.096, 21.536], [3.926, 8.811, 17.397], [0.496, 6.848, 23.295], [2.016, 4.121, 18.055], [5.747, 3.345, 23.299], [0.539, 8.594, 21.338], [2.937, 3.345, 23.351], [1.788, 5.095, 22.923], [8.188, -0.155, 23.348], [7.041, 8.595, 22.925], [2.68, 9.877, 15.293], [1.789, 1.594, 22.924], [10.267, 5.284, 17.436], [0.537, 5.096, 21.337], [1.806, 6.981, 19.21], [0.408, 8.682, 19.178], [4.518, 6.535, 19.387], [3.26, 1.597, 21.535], [8.511, 8.595, 21.534], [8.508, 5.097, 21.533], [8.847, 1.672, 19.212], [7.164, 0.56, 18.687], [2.002, 7.188, 16.656], [2.491, 8.541, 11.612], [8.188, 3.347, 23.351], [5.787, 1.588, 21.341], [0.375, 3.321, 16.692], [0.537, 1.587, 21.339], [2.886, 0.068, 17.107], [5.376, 4.024, 17.312], [7.04, 1.594, 22.925], [8.671, 6.68, 17.783], [7.459, 3.319, 16.71], [0.766, 5.213, 19.287], [8.266, 5.191, 14.364], [3.516, 3.329, 16.766], [4.374, 3.347, 21.828], [5.471, 1.566, 19.189], [2.937, 6.845, 23.349], [5.788, 8.594, 21.341], [7.531, 5.403, 16.465], [9.626, -0.153, 21.822], [7.04, 5.096, 22.926], [3.26, 8.596, 21.534], [0.497, 3.348, 23.293], [4.375, 6.848, 21.824], [5.747, -0.153, 23.297], [0.496, -0.154, 23.295], [9.251, 1.998, 17.281], [3.31, 8.025, 15.241], [9.663, -0.138, 19.697], [9.625, 6.846, 21.822], [9.401, 9.518, 14.292], [7.264, 7.976, 16.958], [6.12, 6.909, 16.018], [2.077, 0.812, 11.993], [10.327, 8.044, 13.892], [9.652, 6.568, 15.006], [1.847, 1.963, 16.548], [3.311, 7.12, 18.038], [4.266, 2.928, 14.863], [3.034, 3.221, 11.367], [6.587, 1.714, 15.767], [0.852, 6.156, 15.716], [2.858, 5.031, 13.315], [5.404, 8.549, 14.968], [6.017, 8.677, 18.973], [8.044, 9.856, 12.315], [1.556, 9.989, 18.36], [8.379, 10.072, 16.344]]}, "run_times": ["melt and quench of 2 cells with the learned potential PET-MAD, 64 runs (162 atoms): 2,303 to 5,479 s each on 4 vCPUs (AMD EPYC, Intel Xeon).", "r²SCAN relaxation, 128 runs (162 atoms): 106 to 926 s each on 16 vCPUs (AMD EPYC, Intel Xeon).", "HSE06 single point, 4 runs (162 atoms): 407 to 569 s each on 16 vCPUs (AMD EPYC)."]}